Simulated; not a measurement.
{"subject": "ZnO with Pb on 1.39% of the Zn sites (5.9×10²⁰ cm⁻³)", "series": ["Dopants on 1.39% of the Zn sites of ZnO (5.9×10²⁰ cm⁻³)", "Pb on Zn in ZnO"], "host": {"name": "ZnO", "space_group": "P6_3mc", "conventional_vectors_ang": {"a": [3.235, 0.0, 0.0], "b": [-1.618, 2.802, 0.0], "c": [0.0, 0.0, 5.212]}, "about": "Its lattice was relaxed beforehand in our DFT code, with r²SCAN.", "conduction_edge_at": "Γ", "valence_edge_at": "Γ"}, "cell": {"about": "One neutral dopant in a periodic cell with the undoped lattice, so the dopants form an ordered array, all of them substitutional, with no pairs, clusters or compensating defects. It doesn't show whether so much can be dissolved, or how much of it would be active in a real sample. In particular, one neutral dopant can't form a negative DX centre by taking another's electron.", "formula": "Zn71O72Pb", "nearest_dopants_apart_ang": 11.2, "vectors_ang": [[-9.706, -5.604, 0.0], [-9.706, 5.604, 0.0], [0.0, 0.0, -15.635]]}, "structure": {"method": "r²SCAN in VASP 6.6.1 (our patched build), on a k-mesh of 3×3×3, through Γ, with our own optimiser. PBEsol first relaxed 6 starts with no symmetry in a cell of 72 atoms: the dopant on its site, with its neighbours moved out or in, with a bond broken in either of two ways, and shaken. r²SCAN then relaxed the lowest few there, each with the symmetry that it nearly had, and the best once more with no symmetry and a bond stretched. That search was repeated in a cell of 32 atoms, where free electrons cost more, and its best form, if new, was tried too. The lowest, and up to five others that might be lower at this concentration, were then relaxed in this cell. A form with less symmetry is taken only if it's lower by about 0.03 eV. In r²SCAN, a dopant whose valence differs from the replaced atom's began with a moment, and unless one is given lost it, or was lower without it. A hybrid's own relaxation, which wasn't run, might trap a carrier that this leaves free.", "known_error": "The search can miss a lower form for a dopant with two or more spare electrons. ", "site": "Zn site, beside 4 O", "point_group": "3m", "keeps_the_site's_symmetry": true, "dopant's_move_ang": 0.08, "bonds_ang": ["O 2.294", "O 2.294", "O 2.294", "O 2.370"], "the_replaced_atom's_bonds_ang": ["O 1.971", "O 1.971", "O 1.971", "O 1.978"], "atoms_near_the_dopant_ang": ["Pb 0.000 0.000 0.000", "O -1.850 -1.068 -0.837", "O 0.000 2.136 -0.837", "O 1.850 -1.068 -0.837", "O 0.000 0.000 2.370", "Zn -1.677 -0.968 2.640", "Zn 0.000 1.936 2.640", "Zn 1.677 -0.968 2.640", "O 0.000 0.000 -3.306", "Zn -3.308 -0.010 -0.081", "Zn 1.663 -2.860 -0.081", "Zn -1.663 -2.860 -0.081", "Zn 1.645 2.870 -0.081", "Zn -1.645 2.870 -0.081", "Zn 3.308 -0.010 -0.081", "Zn -1.656 -0.956 -2.785", "Zn 0.000 1.912 -2.785", "Zn 1.655 -0.956 -2.785", "O -3.233 -0.010 1.900", "O 1.625 -2.794 1.900", "O -1.625 -2.794 1.900", "O 1.607 2.805 1.900", "O -1.607 2.805 1.900", "O 3.232 -0.010 1.900", "O 0.000 -3.713 -0.703", "O 3.216 1.857 -0.703", "O -3.216 1.857 -0.703"]}, "lattice_strain": {"method": "r²SCAN in VASP 6.6.1 (our patched build): the doped cell's stress, less the undoped cell's and corrected for the plane waves' cutoff and the forces left on its atoms, over the host's stiffness. This is the strain that would free the cell, to first order, averaged over the dopant's orientations. It includes the free carriers' own effect. The bands below are at the undoped lattice, and the gap's further change is the undoped host's under this strain, in r²SCAN.", "known_error": "Against measured lattices, for 17 dopants in Si, Ge, diamond, GaAs, GaSb and two oxides, the median error in the strain over the dopants' density was 0.25 Å³, or 9%, with every sign right, which passed our check. In those oxides, Nb's in SrTiO₃ was 1% too large, and Sn's in In₂O₃ 37% too small. It has no layered host.", "mean_linear_strain_percent": 0.261, "by_axis_percent": {"across c": 0.214, "along c": 0.355}, "linear_strain_over_the_dopants'_density_ang3": 4.44, "gap's_further_change_eV": -0.013}, "bands": {"method": "Each method is a self-consistent run in VASP 6.6.1 (our patched build) on the structure above, with a Gaussian smearing of 0.08 eV and no spin–orbit coupling. Our own script unfolds its orbitals by projecting them on the host's Bloch states. A doped cell's band edge is where most of the weight of the host's edge state has gone, so the dopant's own states may lie in the gap beyond it. Where the dopant splits degenerate states, an edge or valley is the mean of those that fold onto one k-point of the cell. Changes are from the same cell with no dopant, and an edge's own shift is against the mean potential at the cores of the host's atoms beyond the dopant's neighbours. A share on an atom is that of the weight within all the atoms' spheres. Carriers count as free where over half of their orbital (or 35%, if that gives a whole number of them) lies on the host's few states nearest the edge, or nearly all on its nearest dozen, and the edge itself holds some. Two filled orbitals that share one such state evenly count as one. The plane waves reach 430 eV, with the PAW files O_GW, Pb_d_GW and Zn_GW. The array folds host states near the conduction edge onto each other, and the dopant's self-consistent potential mixes them. The scattering potential is the root-mean-square matrix element between those that first become nearly level, about 0.54 eV from the edge and 0.40 Å⁻¹ apart, times the cell's volume. Where a second band is nearly level at the same wavevector, the mean includes the element with it too, which may be zero by symmetry. In the Born approximation the rate of scattering between them goes as its square. It isn't a mobility, and says nothing of scattering between other states. It's left out where the dopant mixes them strongly with further levels. Levels are from the doped cell's valence edge, and their ranges are over the k-points that were run. The dopant's own are the states with over a quarter of their weight on it, within the energies that were looked at. For these levels, an edge that isn't well defined is taken as the undoped cell's, aligned by the potential at the cores, or, in a cell with no free carriers or partly filled band, as its lowest empty level, if that is higher.", "known_error": "Which of a dopant's carriers are bound, and its own levels, weren't checked against measurements, and one dopant in a cell can't be a mixture of charge states. Mo on 6.25% of In₂O₃'s In sites has no free electrons here in HSE06, though measured Mo-doped films have 2 to 5×10²⁰ cm⁻³. In our tests on F in ZnO and Al in Si, a cutoff of 620 eV with finer grids moved the meta-GGAs' change of gap, Fermi level and mass by at most 1%. For Al in 54 atoms of Si, a finer k-mesh moved HSE06's by 3%, 1% and under 1%. The array's shape matters. For 147 dopants in two shapes of cell, scaled to one concentration, r²SCAN's change of gap differed by a median of 0.012 eV (28% of it), and for one in ten by over 0.04 eV, or more than its own size.", "r²SCAN, a meta-GGA": {"k_mesh": "3×3×3, through Γ", "spin": "It was run without spin.", "outcome": "It gives no free carriers.", "undoped_gap_eV": 1.232, "conduction_edge": {"note": "It isn't well defined, since the dopant spreads its weight over levels that lie well apart.", "split_between": [{"shift_eV": -0.858, "weight_percent": 31}, {"shift_eV": 0.301, "weight_percent": 68}]}, "valence_edge": {"shift_eV": 0.005, "weight_kept_percent": 97, "on_the_dopant_percent": 0.0}, "gap_between_the_cell's_filled_and_empty_bands_at_the_k_points_run_eV": 0.945, "conduction_band_at_the_level_that_one_electron_for_each_dopant_would_reach": {"slope_over_the_undoped_band's": 0.95, "with_only_the_seven_nearest_put_down_to_the_array": 0.94, "with_the_array's_own_slowing": 0.85, "weight_kept_percent": 87, "on_the_dopant_percent": 2.2, "mostly_in_its_shell": "s", "on_the_replaced_atom_when_undoped_percent": 0.6}, "impurity_bands_in_the_gap": [{"mean_eV": 0.55, "range_eV": [0.37, 0.58], "filled_percent": 100, "on_the_dopant_percent": 22, "on_its_neighbours_percent": 55, "can_hold_electrons": 2}], "energies_looked_at_eV": [-1.2, 5.0]}, "TASK, a meta-GGA made for band gaps": {"k_mesh": "3×3×3, through Γ", "spin": "It was run without spin.", "outcome": "It gives no free carriers.", "undoped_gap_eV": 2.066, "gap_change_eV": 0.201, "conduction_edge": {"shift_eV": 0.209, "weight_kept_percent": 83, "on_the_dopant_percent": 4.3, "split_between": [{"shift_eV": -1.581, "weight_percent": 16}, {"shift_eV": 0.209, "weight_percent": 83}]}, "valence_edge": {"shift_eV": 0.007, "weight_kept_percent": 97, "on_the_dopant_percent": 0.0}, "gap_between_the_cell's_filled_and_empty_bands_at_the_k_points_run_eV": 1.664, "conduction_band_at_the_level_that_one_electron_for_each_dopant_would_reach": {"slope_over_the_undoped_band's": 0.95, "with_only_the_seven_nearest_put_down_to_the_array": 0.94, "with_the_array's_own_slowing": 0.87, "weight_kept_percent": 90, "on_the_dopant_percent": 1.7, "mostly_in_its_shell": "s", "on_the_replaced_atom_when_undoped_percent": 0.7}, "scattering_potential_for_electrons_eV_ang3": 220.0, "impurity_bands_in_the_gap": [{"mean_eV": 0.58, "range_eV": [0.48, 0.6], "filled_percent": 100, "on_the_dopant_percent": 23, "on_its_neighbours_percent": 57, "can_hold_electrons": 2}], "energies_looked_at_eV": [-1.2, 5.8], "notes": ["The cell's own gap is narrower than that between these edges, since other states lie between them."]}, "LAK, a meta-GGA made for gaps and bonding": {"k_mesh": "3×3×3, through Γ", "spin": "It was run without spin.", "outcome": "It gives no free carriers.", "undoped_gap_eV": 1.463, "conduction_edge": {"note": "It isn't well defined, since the dopant spreads its weight over levels that lie well apart.", "split_between": [{"shift_eV": -1.042, "weight_percent": 25}, {"shift_eV": 0.268, "weight_percent": 74}]}, "valence_edge": {"shift_eV": 0.005, "weight_kept_percent": 97, "on_the_dopant_percent": 0.0}, "gap_between_the_cell's_filled_and_empty_bands_at_the_k_points_run_eV": 1.131, "conduction_band_at_the_level_that_one_electron_for_each_dopant_would_reach": {"slope_over_the_undoped_band's": 0.95, "with_only_the_seven_nearest_put_down_to_the_array": 0.94, "with_the_array's_own_slowing": 0.86, "weight_kept_percent": 88, "on_the_dopant_percent": 2.0, "mostly_in_its_shell": "s", "on_the_replaced_atom_when_undoped_percent": 0.7}, "impurity_bands_in_the_gap": [{"mean_eV": 0.56, "range_eV": [0.42, 0.59], "filled_percent": 100, "on_the_dopant_percent": 22, "on_its_neighbours_percent": 56, "can_hold_electrons": 2}], "energies_looked_at_eV": [-1.2, 5.2]}, "no_result": {"HSE06": "It wasn't run in this cell."}, "agreement": "The methods agree on the number of free carriers."}, "run_times": ["PBEsol relaxation of a doped cell in VASP, 12 runs (32 to 72 atoms): 101 to 1,106 s each on 8 vCPUs (AMD EPYC, Intel Xeon).", "r²SCAN relaxation of a doped cell in VASP, 5 runs (32 to 144 atoms): 1,553 to 7,600 s each on 32 vCPUs (AMD EPYC, Intel Xeon).", "r²SCAN relaxation of a doped cell in VASP, 4 runs (32 atoms): 891 to 3,264 s each on 16 vCPUs (AMD EPYC, Intel Xeon).", "r²SCAN bands of the doped cell in VASP (144 atoms): 2,292 s on 32 vCPUs (Intel Xeon).", "r²SCAN bands of the undoped cell in VASP (144 atoms): 1,694 s on 32 vCPUs (AMD EPYC).", "TASK bands of the doped cell in VASP (144 atoms): 2,403 s on 32 vCPUs (AMD EPYC).", "TASK bands of the undoped cell in VASP (144 atoms): 2,910 s on 32 vCPUs (Intel Xeon).", "LAK bands of the doped cell in VASP (144 atoms): 2,606 s on 32 vCPUs (AMD EPYC).", "LAK bands of the undoped cell in VASP (144 atoms): 3,335 s on 32 vCPUs (AMD EPYC).", "r²SCAN stress of the doped cell in VASP (144 atoms): 5,662 s on 32 vCPUs (AMD EPYC).", "r²SCAN stress of the undoped cell in VASP (144 atoms): 1,878 s on 32 vCPUs (Intel Xeon)."]}